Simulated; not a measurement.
{"formula": "BaBi2Se4", "space_group": "Cmcm", "property": "Bader charges", "method": {"name": "r²SCAN+rVV10, with Bader's analysis of the density", "program": "our DFT code", "known_error": "In our tests on over 100 crystals, our DFT code's and VASP's mean charges of an element differed by 0.01 e in the median, and by about 0.3 e at most, in perchlorates, where our DFT code's match a calculation with all the electrons."}, "notes": ["Sites are numbered by element in the order of the structure's list, and are given only where an element's atoms differ by 0.05 e or more.", "A Bader charge is not an oxidation state: in a salt it's usually smaller, and in an alloy it also counts how the atoms share the space.", "Our own script averages the atoms' charges, and gives any maximum of the density on a bond between two like atoms of a non-metal or metalloid to those atoms.", "The values leave out spin–orbit coupling.", "The remaining notes are on the crystal's structure and ground state.", "The ground state's two gaps alone don't show whether spin–orbit coupling has inverted the bands.", "Without spin–orbit coupling, the gap in r²SCAN+rVV10 of a compound of Pb, Bi or Po can be far wider than the real one, as it is in PbTe and Bi₂Te₃.", "With spin–orbit coupling a gap in r²SCAN+rVV10 is usually too narrow, unless the bands are inverted, so it needn't be nearer the real one than the gap without."], "caution": "The crystal's structure or ground state is in some doubt; see the notes after the results.", "structure": {"cell": {"a": 4.261, "b": 13.914, "c": 14.407}, "sites": [["Ba", "4c", 0, 0.1114, 0.25], ["Bi", "8f", 0, 0.3655, 0.0689], ["Se", "4a", 0, 0, 0], ["Se", "4c", 0, 0.4427, 0.25], ["Se", "8f", 0, 0.2687, 0.6146]], "relaxed_in": "r²SCAN+rVV10", "starting_structure": "a calculated one from the Alexandria database"}, "values": {"mean_charges_e": {"Ba": 1.46, "Bi": 1.19, "Se": -0.96}, "charges_of_unlike_sites_e": {"Se1": -0.95, "Se2": -1.02, "Se3": -0.94}, "mean_basin_volumes_Å3": {"Ba": 27.6, "Bi": 23.7, "Se": 34.6}}, "ground_state": {"method": "r²SCAN+rVV10", "program": "our DFT code", "energy_above_hull_meV_per_atom": 39, "magnetic_order": "none"}, "notes_on_the_results": {"notes": ["The remaining notes are on the crystal's structure and ground state.", "The crystal lies 39 meV per atom above another structure of this formula, one built by analogy with a form of BaBi₂S₄, in space group P-6."]}, "run_times": {"this_property": ["Our DFT code, r²SCAN+rVV10 single point with Bader charges (14 atoms, 96 k-points): 52 s on 4 vCPUs (AMD EPYC)."]}}